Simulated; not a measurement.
{"formula": "K2FeCl5·H2O", "space_group": "Pnma", "property": "electric field gradients and quadrupole couplings", "method": {"name": "r²SCAN+U (U = 2.5 eV on Fe)", "program": "dft", "known_error": "In our tests on 74 crystals, none a known magnet or with a U, 83 quadrupole couplings lay typically 10% from the measured ones, but small ones can be far off, and in four salts with nearly degenerate d orbitals Fe's Mössbauer splittings were mostly 1.6 to 3 times too large."}, "notes": ["The gradients are for atoms at rest. Vzz is the tensor's principal value of largest size. A coupling is the size of eQVzz/h, for the isotope's tabulated quadrupole moment Q (Stone, IAEA, INDC(NDS)-0833, 2021). A site's number counts its element's sites in the structure's order.", "The gradients are those of the magnetic state, whose order, uneven filling of the orbitals or slight distortion can give a site a gradient or an asymmetry that the structure's symmetry forbids. Where it makes a site's atoms differ, the largest is given. An NQR line leaves out the hyperfine field of that order, which would split it.", "Our tests had no ²H. Where water or a CH₃, NH₃ or NH₄ group turns, a measured coupling is an average, and can be far smaller.", "The remaining notes are on the crystal's structure and ground state.", "In our tests on five chlorides and bromides, the gap in r²SCAN with a U was up to 1.5 eV too narrow.", "r²SCAN+U can choose the wrong magnetic order, or give one to a crystal that really has none."], "caution": "Some of these results are doubtful; see the notes after them.", "structure": {"cell": {"a": 13.613, "b": 9.428, "c": 7.325}, "sites": [["K", "8d", 0.1497, 0.0022, 0.1304], ["Fe", "4c", 0.3906, 0.25, 0.1947], ["O", "4c", 0.0167, 0.25, 0.4608], ["H", "8d", 0.0371, 0.1664, 0.5301], ["Cl", "4c", 0.2495, 0.25, 0.3797], ["Cl", "4c", 0.2923, 0.25, 0.9232], ["Cl", "4c", 0.4924, 0.25, 0.4654], ["Cl", "8d", 0.1008, 0.4973, 0.6912]], "relaxed_in": "r²SCAN+U (U = 2.5 eV on Fe)", "starting_structure": "a measured one from the Crystallography Open Database"}, "values": {"sites": {"K": {"Vzz_1e21_V_per_m2": 0.96, "asymmetry": 0.35, "isotope": "39K", "quadrupole_coupling_size_MHz": 1.39, "highest_NQR_line_MHz": 0.711}, "Fe": {"Vzz_1e21_V_per_m2": 0.7, "asymmetry": 0.8}, "O": {"Vzz_1e21_V_per_m2": -15.2, "asymmetry": 0.56, "isotope": "17O", "quadrupole_coupling_size_MHz": 9.38, "highest_NQR_line_MHz": 2.67}, "H": {"Vzz_1e21_V_per_m2": 3.61, "asymmetry": 0.14, "isotope": "2H", "quadrupole_coupling_size_MHz": 0.25, "highest_NQR_line_MHz": 0.196}, "Cl1": {"Vzz_1e21_V_per_m2": 9.27, "asymmetry": 0.18, "Vzz_axis": "towards a neighbouring Fe", "isotope": "35Cl", "quadrupole_coupling_size_MHz": 18.3, "highest_NQR_line_MHz": 9.2}, "Cl2": {"Vzz_1e21_V_per_m2": 9.59, "asymmetry": 0.05, "Vzz_axis": "towards a neighbouring Fe", "isotope": "35Cl", "quadrupole_coupling_size_MHz": 18.9, "highest_NQR_line_MHz": 9.48}, "Cl3": {"Vzz_1e21_V_per_m2": 9.43, "asymmetry": 0.03, "Vzz_axis": "towards a neighbouring Fe", "isotope": "35Cl", "quadrupole_coupling_size_MHz": 18.6, "highest_NQR_line_MHz": 9.32}, "Cl4": {"Vzz_1e21_V_per_m2": 9.96, "asymmetry": 0.27, "Vzz_axis": "at 35° to the line to its nearest atom, an H", "isotope": "35Cl", "quadrupole_coupling_size_MHz": 19.7, "highest_NQR_line_MHz": 9.96}}}, "ground_state": {"method": "r²SCAN+U", "program": "dft", "energy_above_hull_meV_per_atom": 0, "magnetic_order": "antiferromagnetic"}, "notes_on_the_results": {"notes": ["By Löwdin's projections, Cl2's p orbital along the axis of Vzz holds 1.78 electrons, and the two across it 1.94 each on average; Cl3's p orbital along the axis of Vzz holds 1.79 electrons, and the two across it 1.94 each on average; Cl4's p orbital along the axis of Vzz holds 1.77 electrons, and the two across it 1.93 each on average. These counts move charge from anions to cations, so they compare only between sites with like neighbours, and to about 0.03 electron. In our tests an imbalance of under 0.2 electron followed the gradient poorly.", "Where the asymmetry is near 1, Vzz's sign and axis say little."]}, "run_times": {"this_property": ["r²SCAN+U single point with electric field gradients (44 atoms, 48 k-points, spin-polarised): 92 s on 16 vCPUs (AMD EPYC).", "r²SCAN+U single point (44 atoms, 48 k-points, spin-polarised): 2.4 min on 16 vCPUs (AMD EPYC).", "Together these used 62 vCPU-minutes."]}}